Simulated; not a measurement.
{"formula": "YPt6Zn", "space_group": "P4/mmm", "property": "optical response and colour of a metal", "method": {"name": "r²SCAN", "program": "dft", "known_error": "In our tests on 21 metals, its reflectance near 633 nm missed the measured one by 4 percentage points in the median, but by 19 to 28 in copper, TiN and AuAl₂, and in an earlier test by 38 in VN."}, "notes": ["The spectrum is that of independent particles, without local fields or spin–orbit coupling. The free electrons' damping isn't calculated, but taken as 0.1 eV. The transitions between bands are smeared by 0.1 eV, and their lifetimes, which would smooth peaks and dips, are left out.", "A reflectance is a flat surface's at normal incidence, and the colour is that of its mirror reflection in daylight. They and ε are means over polarisations. The film is free-standing and has that mean ε, and the sunlight is AM1.5G. The sphere is far smaller than the wavelength, and a value for a range is a mean over photon energy. The dip is the lowest clear local minimum from 390 to 750 nm, and its place is only rough.", "The lowest plasmon is taken as the first energy at which ε₁ rises through zero with an ε₂ under 2, or under 5 if that zero is sharp."], "values": {"unscreened_plasma_energy_of_free_electrons_eV": 4.65, "least_unscreened_plasma_energy_over_polarisations_eV": 4.22, "polarisation_of_plasmon_and_onset": "across c", "lowest_plasmon_eV": null, "interband_onset_eV": null, "reflectance_percent": {"450 nm": 65, "550 nm": 57, "633 nm": 51, "650 nm": 51}, "permittivity_at_633_nm": {"ε1": 6.0, "ε2": 21}, "dip_in_reflectance": {"wavelength_nm": 630, "reflectance_percent": 51}, "interband_ε2": {"0.5 eV": 38, "0.75 eV": 41, "1 eV": 40, "1.25 eV": 37, "1.5 eV": 31, "2 eV": 21, "3 eV": 16, "5 eV": 8.4}, "colour_CIELAB": {"L*": 80, "a*": -3, "b*": -7, "C*": 7}, "sunlight_absorbed_by_an_opaque_piece_percent": 39, "daylight_through_a_10_nm_film_percent": 15, "width_of_hyperbolic_range_eV": 0.0, "absorption_of_a_small_sphere_in_water_um2_per_um3": {"400 to 700 nm": 11, "700 to 1350 nm": 4.5}, "mean_interband_ε2_from_800_to_2500_nm": 38}, "structure": {"cell": {"a": 4.023, "c": 7.903}, "sites": [["Y", "1a", 0, 0, 0], ["Pt", "1c", 0.5, 0.5, 0], ["Pt", "1d", 0.5, 0.5, 0.5], ["Pt", "4i", 0, 0.5, 0.2662], ["Zn", "1b", 0, 0, 0.5]], "relaxed_in": "r²SCAN", "starting_structure": "a calculated one from the Alexandria database"}, "ground_state": {"method": "r²SCAN", "program": "dft", "energy_above_hull_meV_per_atom": 5, "magnetic_order": "none"}, "notes_on_the_results": {"notes": ["The free electrons' plasma energy is 4.65 eV (4.8 across c and 4.2 along c). The plasmon is given for light polarised across c, where the crystal conducts best. That polarisation's ε₁ first rises through zero at 1.66 eV, but with an ε₂ of 22 that is too damped to count as a plasmon. That polarisation has no plasmon up to 24 eV.", "Up to 8 eV, the mean ε₂ of the transitions between bands has a local peak of 33 at 2.4 eV. For light polarised across c, the ε₂ of the transitions between bands is already over 1 at 0.3 eV, the lowest energy that is looked at, so no onset is given.", "At 633 nm, depending on the polarisation, it reflects 50% across c and 53% along c, a contrast of 3 points.", "Between 0.5 and 5 eV, a small sphere of it in water absorbs with its most prominent peak at 1.86 eV, where its cross-section for each volume is 8.9 μm² per μm³ and ε is −2.5 + 20i for the polarisation that absorbs most. By 5 eV that cross-section has risen further, to 58. The sphere's plasmon needs ε₁ near −3.5 and a small ε₂.", "From 0.66 eV to 1.40 eV, ε₁ is negative for one polarisation and positive for another, and that is the widest of several such stretches. But to count as hyperbolic it has to be larger in size than ε₂ in both, and no such range is 0.05 eV wide. Within that stretch it comes nearest at 0.76 eV, where ε is −11 + 45i across c and 8.7 + 50i along c."]}, "run_times": {"this_property": ["r²SCAN single point with independent-particle optics (8 atoms, 486 k-points, 141 bands, k·p interpolation between the k-points): 94 s on 4 vCPUs (AMD EPYC)."]}}